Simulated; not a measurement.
{"formula": "Cu2SiS3", "space_group": "Cmc2_1", "property": "vacancy", "of": {"defect": "Si vacancy", "ends_as": "Cu on Si's site beside a vacancy of Cu", "charge": 0}, "method": {"name": "r²SCAN supercell, relaxed in a fixed cell", "program": "dft", "known_error": "In 25 pure metals the vacancy's energy was 0.3 eV from the measured one on average and up to 1.1 eV off, and five vacancies other than O's in compounds with a gap were 0.2 to 1.1 eV too low; no alloy or metallic compound was checked, and of magnetic compounds only two oxides, whose O vacancies were 0.3 and 0.9 eV too high."}, "notes": ["It is in a supercell of 72 atoms that repeats every 10.9 Å.", "In the compound the chemical potential of Si is at most its element's, and wherever it is lower, the vacancy costs less by as much.", "This functional tends to spread holes that may really be localised, with a distortion and a deep level, and no starting structure was made to localise a single one.", "Only the neutral defect was calculated, though in a crystal with a gap a charged one may cost less.", "The remaining notes are on the crystal's structure and ground state.", "r²SCAN puts Cu's and Ag's filled d levels too high, so such a compound's gap is typically 0.6 to 1.1 eV too narrow, and can close."], "caution": "Some of these results are doubtful; see the notes after them.", "values": {"formation_energy_with_its_atom_put_in_its_element_eV": 2.2, "the_same_with_no_atom_moved_eV": 3.66, "element_as": "Si (space group Fd-3m)", "change_of_net_moment_muB": null}, "structure": {"cell": {"a": 10.912, "b": 6.351, "c": 6.043}, "sites": [["Cu", "8b", 0.1614, 0.1638, 0], ["Si", "4a", 0, 0.3309, 0.471], ["S", "4a", 0, 0.3448, 0.8429], ["S", "8b", 0.1616, 0.177, 0.375]], "relaxed_in": "r²SCAN", "starting_structure": "a calculated one from the Materials Project"}, "ground_state": {"method": "r²SCAN", "program": "dft", "energy_above_hull_meV_per_atom": 8, "magnetic_order": "none"}, "notes_on_the_results": {"notes": ["Relaxing moves the nearest atoms: 4 S by 0.03 to 0.17 Å outwards. One Cu atom moves into the empty site and leaves its own, so the defect is an antisite beside a vacancy of Cu. The distances that shorten by 0.4 Å or more, to under 3.6 Å, are 1 Cu–S from 3.78 to 2.22 Å, 1 Cu–S from 5.17 to 2.22 Å and 1 Cu–S from 5.35 to 2.29 Å.", "It has a moment of 0.43 μB. This cell's electrons don't divide between the spins in whole numbers, as a lone defect's would, so its moment is unsure. The crystal's gap in r²SCAN is 1.54 eV, and the vacancy leaves 4.0 holes in the valence band or near it. Electrons or holes crowd the band of so small a cell, and an estimate of that, 0.05 eV, has been taken off the energy.", "A learned potential (PET-OMat) gave DFT its first guess. It also pushed the atoms around this vacancy to look for other minima, and the lowest that it reached in that way led DFT to a higher form. Six further starting structures for DFT had a new bond or two between the vacancy's anions. Those gave no clearly lower form. The potential also relaxed nearby atoms of other elements into the empty site. Only its lowest result was a further starting structure for DFT, with one Cu moved in from 3.8 Å away. That led to the lowest form. No run began with a new bond between the anions around the site that the Cu left, which might lower the form with the moved Cu. A form with the site still empty could persist behind a barrier, which wasn't calculated. Such a search can miss a still lower form. Also relaxed: the same site from its first guess, 0.75 eV higher (its largest move is Cu's 0.16 Å); the same site from a pushed guess, 0.89 eV higher (its largest move is S's 0.75 Å and its shortest new contact is S–S at 2.09 Å); the same site from a starting structure with bonded anions, 1.55 eV higher (its largest move is S's 0.74 Å and its shortest new contact is S–S at 2.20 Å). Part of that comparison is only on the relaxation's coarser k-points."]}, "run_times": {"this_property": ["The learned potential PET-OMat, relaxations of a supercell with a vacancy (71 atoms, 1 defect position): 51 s on 16 vCPUs (AMD EPYC).", "r²SCAN relaxation in a fixed cell, 20 runs (71 atoms, 6 k-points): from 36 s (5 steps) to 2.5 min (spin-polarised, 5 steps) on 16 vCPUs, summing to 20 min.", "r²SCAN relaxation in a fixed cell, 2 runs (6 k-points): 1.9 min (71 atoms, 4 steps) and 2.1 min (72 atoms, 5 steps) on 4 vCPUs (Intel Xeon).", "r²SCAN single point, 26 runs (71 atoms, spin-polarised): from 31 s (6 k-points) to 11 min (3×3×3 k-mesh) on 16 vCPUs, summing to 39 min.", "r²SCAN single point, 9 runs: from 9 s (12 atoms, 36 k-points) to 11 min (71 atoms, 6 k-points, spin-polarised) on 4 vCPUs, summing to 34 min.", "Together these used 19 vCPU-hours.", "Its runs, timed or not, include those on the perfect crystal, but not any shared ones behind its element's energy.", "Besides those, the learned potential PET-OMat, relaxations with an atom of another element moved into the empty site: 8 min on 16 vCPUs (Intel Xeon), for 64 vacancies at once."]}}